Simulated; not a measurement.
{"formula": "FeSn2", "space_group": "I4/mcm", "property": "core-level shift in X-ray photoemission", "of": {"line": "Fe 2p", "reference": "LaFePO, in space group 129"}, "method": {"name": "r²SCAN without spin–orbit coupling, with a core electron lifted to the Fermi level on one atom in a supercell of 24 atoms, and the valence electrons relaxed (ΔSCF). Our own script subtracts the reference crystal's result", "program": "VASP 6.6.1", "known_error": "Our only tests on magnets were ten lines of Fe, Co, Ni, NiO, Co₃Sn₂S₂, CuBi₂O₄ and VN (to which r²SCAN gives moments), of which divalent Cu's lay 1.5 eV below the measured one, and the others from 0.7 below to 0.4 above, while in ionic oxides without moments most lines were about 1 eV too high."}, "notes": ["A positive shift is a higher binding energy than the reference's. The initial-state part is from the level's depth in the ground state, and the screening part is positive where the hole is screened less well than in the reference. Satellites, vibrations and surfaces are left out.", "The level's depth is from the crystal's own cell, and the screening part from two runs of the supercell with the same settings, with the hole and without. There the hole's atom is a species of its own, and the others may have softer PAW files.", "The reference was calculated at its structure as relaxed in r²SCAN.", "The remaining notes are on the crystal's structure and ground state.", "r²SCAN puts the magnetic metals Cr, Fe and Co too low in energy beside many of their compounds, so one that has been made can seem unstable, most of all where that element is among its competing phases. r²SCAN puts grey tin, the reference for Sn, about 0.1 eV per atom too far below white tin, the metal (against the real difference in Mehl et al., arXiv:2010.07168). So a metal's formation energy can be about 0.1 eV too high for each Sn atom, as our fit to measured intermetallics also finds, with a wide scatter. That changes its energy above the hull only where elemental Sn is a competing phase.", "r²SCAN can give a metal moments that are too large, or that the real one lacks, and can choose the wrong order."], "caution": "Some of these results are doubtful; see the notes after them.", "structure": {"cell": {"a": 6.589, "c": 5.311}, "sites": [["Fe", "4a", 0, 0, 0.25], ["Sn", "8h", 0.1611, 0.6611, 0]], "relaxed_in": "r²SCAN", "starting_structure": "a measured one from the Crystallography Open Database"}, "values": {"binding_energy_from_the_fermi_level_eV": 707.26, "binding_energy_shift_eV": 0.46, "initial_state_part_eV": 0.4, "screening_part_eV": 0.06, "counted_from": "the Fermi level", "reference_counted_from": "the Fermi level"}, "ground_state": {"method": "r²SCAN", "program": "our DFT code", "energy_above_hull_meV_per_atom": 124, "magnetic_order": "antiferromagnetic"}, "notes_on_the_results": {"notes": ["The spins were started in the crystal's antiferromagnetic order. The reference, LaFePO, is calculated with no moments allowed, so any shift includes what the moments themselves do. The calculated moment on Fe, if it is real, would split the line into a multiplet. That is left out, since the level is averaged over both spins, so a spectrum's tallest peak may lie elsewhere. The hole changes its atom's valence moment from 2.5 to 1.3 μB. A real line then has satellites, and this is the energy of its best screened part."]}, "run_times": {"this_property": ["VASP, r²SCAN ground state with its core levels, 2 runs: 8.1 min (12 atoms, 384 k-points, spin-polarised) and 13 min (8 atoms, 648 k-points) on 16 vCPUs (AMD EPYC).", "VASP, r²SCAN ΔSCF core-level binding energy from a ground state and a core-hole run, 2 runs: 25 min (24 atoms, 75 k-points, spin-polarised) and 51 min (64 atoms, 3×3×3 k-mesh) on 16 vCPUs (Intel Xeon).", "Together these used 26 vCPU-hours.", "Its runs, timed or not, include those on its reference."]}}